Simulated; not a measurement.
{"formula": "CsCdAuS2", "space_group": "Cmme", "property": "relaxed structure and ground state", "method": {"name": "RPBE", "program": "dft", "in_general": "The crystal is relaxed with density functional theory in a plane-wave PAW code, using RPBE, a GGA functional, with spin. DFT starts from a learned potential's guess (PET-MAD or PET-OMat) where that lies near the starting structure, and from the starting structure too where the guess goes far. A few collinear magnetic orders are tried wherever a moment survives, and the relaxation keeps the starting symmetry unless such an order lowers it. All this is at 0 K, for perfectly ordered crystals, without zero-point energy, spin–orbit coupling, a Hubbard U or long-range dispersion forces."}, "structure": {"cell": {"a": 7.108, "b": 14.663, "c": 6.346}, "sites": [["Cs", "4g", 0, 0.25, 0.2667], ["Cd", "4a", 0.25, 0, 0], ["Au", "4d", 0, 0, 0.5], ["S", "8m", 0, 0.0987, 0.7913]], "relaxed_in": "RPBE", "starting_structure": "a measured one from the Crystallography Open Database", "before_relaxation": {"space_group": "Cmme", "cell": {"a": 6.583, "b": 14.055, "c": 6.037}, "sites": [["Cs", "4g", 0, 0.25, 0.2719], ["Cd", "4a", 0.25, 0, 0], ["Au", "4d", 0, 0, 0.5], ["S", "8m", 0, 0.1087, 0.7881]]}}, "values": {"volume_Å3_per_atom": 33.07, "density_g_per_cm3": 5.08, "formation_energy_eV_per_atom": -0.734, "band_gap_eV": 2.04, "least_direct_gap_eV": 2.4, "magnetic_order": "none"}, "measured": ["Measured at an unlisted temperature: a = 6.583 Å, b = 14.055 Å and c = 6.037 Å (Chemistry - A European Journal, 1998; COD 1510375). The relaxed volume is 18.4% larger. In the measured cell, the relaxed fractional coordinates put every atom within 0.15 Å of its measured place."], "notes_on_the_results": {"notes": ["Relaxed CsCdAuS₂: space group Cmme, 10 atoms in the primitive cell, 33.07 Å³ per atom, 5.08 g/cm³", "Neighbours: Cs has 8 S (2 at 3.75, 2 at 4.00 and 4 at 4.21 Å) and 2 Au at 3.95 Å [CsS₈ cube]. Cd has 4 S at 2.65 Å [CdS₄ tetrahedron, angles 96 to 120°]. Au has 2 S at 2.35 Å (180° apart). S has 1 Au at 2.35 Å, 2 Cd at 2.65 Å and 4 Cs (1 at 3.75, 1 at 4.00 and 2 at 4.21 Å). The shortest Cd–Cd distance is 3.55 Å, Au–Au 3.55 Å and Cd–Au 3.64 Å.", "Formation energy: −0.734 eV per atom, from bcc Cs (space group Im-3m), hcp Cd (space group P6_3/mmc), fcc Au (space group Fm-3m) and orthorhombic S₈ (space group Fddd).", "Magnetism: no moments survive from a start with parallel spins.", "Band gap (RPBE): 2.04 eV, indirect, from the zone-boundary point k = (0, 1, 0.5) to Γ. The least direct gap is 2.40 eV, at Γ. Here k is in the reciprocal axes of the conventional cell."]}, "run_times": {"this_calculation": ["RPBE single point, 2 runs (10 atoms): 14 s (120 k-points) and 17 s (36 k-points, spin-polarised) on 4 vCPUs (Intel Xeon).", "RPBE relaxation, 2 runs (10 atoms, 36 k-points): 13 s (2 steps) and 41 s (6 steps) on 4 vCPUs (Intel Xeon).", "RPBE single point with band energies, 3 runs (10 atoms, 36 k-points): from 20 s (bands at 52 k-points) to 27 s (bands at 18 k-points) on 4 vCPUs (Intel Xeon), summing to 68 s.", "Together these used 10 vCPU-minutes."]}}